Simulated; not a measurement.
{"formula": "MgTe2", "space_group": "Pa-3", "property": "point defect", "of": {"defect": "As on Te's site"}, "method": {"name": "r²SCAN+rVV10 supercell at one k-point, searched from several starting structures in PBEsol, corrected for its size, and set against HSE06's band edges", "program": "VASP 6.6.1, with our DFT code for the band edges and the permittivity, and pydefect 0.10.1 for the correction", "known_error": "Twenty-four acceptors' levels were 0.26 eV from measured ones on average, and mostly too deep; formation energies were 0.5 eV off for Schottky and Frenkel pairs, nearly all in halides, and a like calculation of neutral oxygen vacancies was 0.8 eV off."}, "notes": ["Charges from +1 to −1 were calculated, in a supercell of 48 atoms whose images lie 12.2 Å apart. There, at one mean-value k-point, away from Γ, VASP relaxed six defect structures with PBEsol, and then, with r²SCAN+rVV10, the best at each charge that the defect held. A relaxation stops, often at its first step in the second functional, once it is predicted to gain under 4 meV more in the first or 8 meV in the second, and that gain is counted. One that runs out of steps may have up to 50 meV left. The size correction (after Kumagai and Oba) uses a static permittivity of 12.5.", "Only the nearest neighbours are listed, so longer bonds may be left out.", "The remaining notes are on the crystal's structure and ground state.", "The gap in r²SCAN+rVV10 is typically 20 to 30% too narrow, by our tests."], "values": {"host_band_gap_eV": 1.82, "stable_charges": [0, -1], "transition_levels": [{"charges": "0/-1", "above_valence_band_eV": 0.05, "below_conduction_band_eV": 1.77, "kind": "shallow acceptor"}], "formation_energy_with_fermi_level_at_valence_band_top_eV": {"0": 1.65, "-1": 1.7}, "formation_energy_with_fermi_level_in_mid_gap_eV": 0.79, "growth_for_these_energies": {"favours_the_defect": "most", "chemical_potentials_from_elements_at_0_K_eV": {"As": 0.0, "Te": -0.09}, "in_equilibrium_with": ["elemental As", "solid MgTe from the Materials Project"]}}, "structure": {"cell": {"a": 7.044}, "sites": [["Mg", "4a", 0, 0, 0], ["Te", "8c", 0.3868, 0.3868, 0.3868]], "relaxed_in": "r²SCAN+rVV10", "starting_structure": "a measured one from the Crystallography Open Database"}, "ground_state": {"method": "r²SCAN+rVV10", "program": "our DFT code", "energy_above_hull_meV_per_atom": 0, "magnetic_order": "none"}, "notes_on_the_results": {"notes": ["Aligned by the mean electrostatic potential, HSE06's valence-band top lies 0.27 eV below r²SCAN+rVV10's, and its conduction-band bottom 0.22 eV above r²SCAN+rVV10's, whose gap is 1.34 eV with the supercell's settings. These values leave out spin–orbit coupling, which narrows the ground state's gap by 0.07 eV. Unless it is said below, a deep level stays put while those edges move, so its depth changes by that edge's shift.", "The level (0/−1) is shallow: no deeper state of its hole was found by a search that began in PBEsol, and a hydrogen-like model with a calculated band mass of 0.56 free-electron masses binds it by roughly 0.049 eV.", "At a charge of −1, it has 1 Te at 2.62 Å and 3 Mg at 2.69 Å, where Te had 1 Te at 2.76 Å and 3 Mg at 2.95 Å.", "With the Fermi level less than 0.12 eV below the conduction-band bottom its energy is below zero, so it would form until it had pushed the Fermi level back."]}, "run_times": {"this_property": ["Our DFT code, r²SCAN single point, 2 runs (12 atoms): 5 s (32 k-points) and 13 s (108 k-points) on 4 vCPUs.", "Our DFT code, r²SCAN single point with band energies, 3 runs (12 atoms): from 7 s (32 k-points, bands at 9 k-points) to 11 s (32 k-points, bands at 33 k-points) on 4 vCPUs, summing to 26 s.", "Our DFT code, HSE06 single point with band energies (12 atoms, 54 k-points, bands at 1 k-point): 61 s on 16 vCPUs (AMD EPYC).", "Our DFT code, r²SCAN DFPT Γ-point phonons, permittivity and Born charges with their ground state (12 atoms, 5×5×5 k-mesh, further k-points of its own for the field's response): 54 s on 16 vCPUs (AMD EPYC).", "pydefect, finite-size charge corrections, 5 runs: 2 to 3 s each on 4 vCPUs (AMD EPYC), summing to 14 s.", "Its runs, timed or not, include those on the perfect crystal, and any on an element, but not those behind its hull of competing phases."]}}